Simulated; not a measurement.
{"formula": "CaMn2As2", "space_group": "P-3m1", "property": "Bader charges", "method": {"name": "r²SCAN, with Bader's analysis of the density", "program": "our DFT code", "known_error": "In our tests on over 100 crystals, our DFT code's and VASP's mean charges of an element differed by 0.01 e in the median, and by about 0.3 e at most, in perchlorates, where our DFT code's match a calculation with all the electrons."}, "notes": ["A Bader charge is not an oxidation state: in a salt it's usually smaller, and in an alloy it also counts how the atoms share the space.", "Our own script averages the atoms' charges, and gives any maximum of the density on a bond between two like atoms of a non-metal or metalloid to those atoms.", "The remaining notes are on the crystal's structure and ground state.", "A non-collinear magnetic order, of which none was calculated, may be lower.", "r²SCAN can choose the wrong magnetic order, or give one to a crystal that really has none."], "caution": "The crystal's structure or ground state is in some doubt; see the notes after the results.", "structure": {"cell": {"a": 4.225, "c": 6.968}, "sites": [["Ca", "1a", 0, 0, 0], ["Mn", "2d", "1/3", "2/3", 0.3797], ["As", "2d", "1/3", "2/3", 0.7414]], "relaxed_in": "r²SCAN", "starting_structure": "a calculated one from the Materials Project"}, "values": {"mean_charges_e": {"Ca": 1.45, "Mn": 0.84, "As": -1.57}, "mean_basin_volumes_Å3": {"Ca": 14.1, "Mn": 14.8, "As": 32.0}}, "ground_state": {"method": "r²SCAN", "program": "our DFT code", "energy_above_hull_meV_per_atom": 0, "magnetic_order": "antiferromagnetic"}, "notes_on_the_results": {"notes": ["The remaining notes are on the crystal's structure and ground state.", "Learned potentials relaxed some other structures of this formula and put them higher, and DFT didn't calculate them, so one may still be lower.", "In rougher runs, whose k-points may differ, another magnetic order has nearly the lowest one's energy, and a gap in r²SCAN that is about 0.6 eV wider.", "Without a U, the gap in r²SCAN of a compound with moments on an open d shell can be several times too narrow."]}, "run_times": {"this_property": ["Our DFT code, r²SCAN single point with Bader charges (5 atoms, 450 k-points, spin-polarised): 36 s on 4 vCPUs (AMD EPYC)."]}}